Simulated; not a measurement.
{"formula": "VZn7", "space_group": "Fm-3m", "property": "relaxed structure and formation energy", "method": {"name": "r²SCAN", "program": "dft", "known_error": "On magnetic metals in our tests, it missed measured formation enthalpies by 0.08 eV per atom and volumes by 2% on average. Its competing phases and elements may have used any of our builds. Put on one zero, their energies agreed within 0.13 meV per atom in nine of ten, but about one magnetic run in fifty ended in another state."}, "notes": ["A learned potential took the relaxation's first steps, and DFT finished it. No distortion of lower symmetry was looked for, except any that an order of spins or orbitals brings, so the crystal may be unstable against one.", "The hull is built from a list of measured and predicted phases of these elements, in the same method. Most of those were relaxed by a learned potential and then loosely by DFT, which in a few left the potential's cell as it was.", "In our tests the cohesive energies of 22 transition metals missed by 0.4 eV per atom on average, and a compound carries its elements' errors in proportion.", "The states at the Fermi level are averaged over about 0.1 eV.", "A label such as Zn1 counts that element's sites, in the structure's order.", "The formation energy is relative to bcc V and hcp Zn.", "Our list of phases has no other structure of this formula, so none was compared.", "r²SCAN can give a metal moments that are too large, or that the real one lacks, and can choose the wrong order."], "caution": "Some of these results are doubtful; see the notes after them.", "structure": {"cell": {"a": 7.687}, "sites": [["V", "4a", 0, 0, 0], ["Zn", "4b", 0.5, 0.5, 0.5], ["Zn", "24d", 0, 0.25, 0.25]], "relaxed_in": "r²SCAN", "before_relaxation": {"source": "a calculated one from the Alexandria database", "space_group": "Fm-3m", "cell": {"a": 7.762}, "sites": [["V", "4a", 0, 0, 0], ["Zn", "4b", 0.5, 0.5, 0.5], ["Zn", "24d", 0, 0.25, 0.25]]}}, "values": {"formation_energy_eV_per_atom": -0.025, "energy_above_hull_meV_per_atom": 28, "cohesive_energy_eV_per_atom": 1.9, "band_gap_eV": 0.0, "states_at_fermi_level_per_eV_per_atom": 0.36, "unenhanced_sommerfeld_coefficient_mJ_per_K2_per_mol_of_atoms": 0.84, "density_g_per_cm3": 7.44, "volume_Å3_per_atom": 14.19, "magnetic_order": "antiferromagnetic", "kind_of_order_is_decided_in_this_method": true, "net_moment_μB_per_formula_unit": 0.0, "dimensions_of_bonding": 3, "is_polar": false, "nearest_neighbours_Å": {"V–Zn": 2.72, "Zn–Zn": 2.72}, "neighbours": {"V": "12 Zn at 2.72 Å [cuboctahedron]", "Zn1": "12 Zn at 2.72 Å [cuboctahedron]", "Zn2": "2 V at 2.72 Å and 10 Zn at 2.72 Å [cuboctahedron]"}, "lowest_mixture_of_other_formulas": [{"formula": "VZn3", "space_group": "Pm-3m", "share_of_atoms": 0.5, "formation_energy_eV_per_atom": -0.106, "structure_is_from": "the Materials Project"}, {"formula": "Zn", "share_of_atoms": 0.5}], "energy_above_that_mixture_meV_per_atom": 28}, "notes_on_the_results": {"notes": ["The relaxed crystal is itself among the listed phases, one from Alexandria.", "In its magnetic order, a distortion strains the crystal by up to 1.2%, which is averaged out in the structure that is given."]}, "run_times": {"relaxation_and_ground_state": ["The learned potential PET-OMat, first guess at the structure, which DFT may not use (8 atoms): 6 s on 4 vCPUs (Intel Xeon).", "r²SCAN single point, 12 runs: from 6 s (8 atoms, 7×7×7 k-mesh, light settings) to 22 s (16 atoms, 216 k-points, spin-polarised, light settings) on 4 vCPUs (Intel Xeon), summing to 2.5 min.", "r²SCAN single point, 4 runs (16 atoms, spin-polarised): from 8 s (256 k-points, light settings) to 10 s (216 k-points, light settings) on 16 vCPUs (Intel Xeon), summing to 34 s.", "r²SCAN relaxation, 2 runs (8 atoms, 7×7×7 k-mesh, spin-polarised, 5 steps): 16 to 21 s each on 4 vCPUs (Intel Xeon).", "r²SCAN relaxation (16 atoms, 245 k-points, spin-polarised, 6 steps): 22 s on 16 vCPUs (Intel Xeon).", "r²SCAN single point with band energies (16 atoms, 392 k-points, bands at 100 k-points, spin-polarised): 23 s on 16 vCPUs (Intel Xeon).", "Together these used 34 vCPU-minutes."]}}